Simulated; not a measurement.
{"fragment": "CH3NHCCH2", "formula": "C3H6N", "face": "Ru(0001)", "about": "Part of a network of reactions for the thermal atomic layer deposition of Ru on itself. The slab was cut from the crystal at rev-vdW-DF2's lattice (a = 2.711, c = 4.276 Å), and is 6.4 Å thick, with its lowest 50% of atoms held. In rev-vdW-DF2's tests of this slab with Cl, CO and an adatom, a finer k-mesh than the energies' moved an energy of adsorption by up to 0.01 eV (0.5%), a wider cell (where the site was the same) by 0.01 eV (0.6%), and more held layers by 0.07 eV (3.3%), where the percentages are of those energies' mean size.", "method": "Plane-wave PAW DFT. rev-vdW-DF2 made the structures and vibrations, from starts that learned potentials proposed, and r²SCAN+rVV10, optB88-vdW and RPBE are single points on those structures. optB88-vdW is close kin to rev-vdW-DF2, so their agreement shows little, and RPBE has no dispersion, so it binds large fragments too weakly. A star marks what is adsorbed. Each fragment is alone in its cell on a clean face, where a film that grows is crowded and rough. Energies are electronic, with no zero-point energy unless they say so. The slab is Ru64, with its lowest 32 atoms held, in a cell of 1.02 nm² by 25 Å, with a dipole correction. Its k-mesh is 2×2 shifted for structures and 3×3 shifted for energies, which are extrapolated from a Gaussian smearing of 0.2 eV. Each energy had a search for lower electronic states. rev-vdW-DF2's also tested for a magnet, and the other methods have spin only where it found one. Free molecules and solids were relaxed in rev-vdW-DF2 too, in cells and meshes of their own, and each method has one cutoff for them and the slab. Atoms count as bonded within 1.22 times the sum of their covalent radii plus 0.1 Å, and hollows of different stacking aren't told apart. Wavenumbers are with the slab held still, so by the reduced mass the stretch of a bond to one of its atoms is too low, by up to about half where that atom is much the lighter.", "search": "The learned potential PET-MAD relaxed 56 starts, which were made by docking it at random sites. It then tried 32 changes to the lowest. Another learned potential relaxed 96 more starts. DFT relaxed 3 of the proposed structures.", "known_errors": ["Against 9 binding energies of H, O and small molecules on Ru, Rh and Ir, derived from measurements, the mean absolute error was 0.33 eV (29% of the mean size) in rev-vdW-DF2, 0.49 (43%) in r²SCAN+rVV10, 0.33 (29%) in optB88-vdW and 0.29 (25%) in RPBE. In rev-vdW-DF2, all of them were too strong. RPBE's error is mostly that of NH₃ and two alkanes, which it binds too weakly or not at all. In rev-vdW-DF2, 7 differences between them of over 0.2 eV (0.61 on average) were 25% off, and 100% had the right sign. So rev-vdW-DF2 missed our pass mark (0.2 eV and 25%, with differences under 50% off and 85% right in sign). Trends between faces are barely tested. No measured case had a halogen, a precursor or a large ligand, or was on Mo or a compound.", "A random 75 early fragments were searched again, about three times as hard and from another seed. In rev-vdW-DF2 that found a state over 0.1 eV lower (3% of a mean formation energy) in 6 of them, by at most 0.8 eV. The larger ones among them had had about 50 to 65 starts on PET-MAD, where later ones have 112."], "formation_energy_eV": {"reaction": "3 CH4(g) + NH3(g) → CH3NHCCH2* + 4.5 H2(g)", "rev-vdW-DF2": 1.8, "r²SCAN+rVV10": 2.0, "optB88-vdW": 1.87, "RPBE": 3.5, "range": "1.70 eV, 74% of their mean size (0.20 eV without RPBE)", "signs": "agree"}, "in_rev-vdW-DF2": {"bonded": "C to 1 Ru; C to 2 Ru; N to 1 Ru", "bonds_to_the_slab_Å": {"C1–Ru(s)": [2.22], "C4–Ru(s)": [2.05, 2.27], "N5–Ru(s)": [2.18]}, "own_bonds_Å": {"C1–C4": 1.42, "C4–N5": 1.45, "N5–C7": 1.47}, "bader_charge_e": -0.29, "bader_charges_e": {"C1": -0.16, "C4": 0.03, "N5": -1.0, "C7": 0.3}, "work_function_eV": {"clean": 5.3, "with_it": 4.31}, "d_band_centre_of_the_bonded_atoms_when_clean_eV": -1.46, "largest_move_of_a_slab_atom_Å": 0.07, "wavenumbers_cm-1": "79 120 198 224 262 295 324 363 470 598 663 750 854 877 991 1064 1101 1111 1260 1367 1388 1416 1431 1441 2872 2925 2995 3030 3036 3346", "poses_and_their_eV_above_it_on_the_structures_mesh": [["C to 1 Ru; C to 2 Ru; N to 1 Ru", 0.0], ["C to 1 Ru; C to 2 Ru; N to 1 Ru", 0.03]], "structure_Å": "C1 0.00 0.00 2.13; H2 0.60 0.52 2.89; H3 -1.07 0.24 2.21; C4 0.34 -1.30 1.67; N5 1.55 -1.96 2.12; H6 1.34 -2.93 2.38; C7 2.42 -1.32 3.12; H8 1.89 -1.17 4.08; H9 2.76 -0.34 2.74; H10 3.30 -1.96 3.27; Ru(s) 0.73 0.25 0.06; Ru(s) -0.63 -2.15 0.07; Ru(s) 2.13 -2.14 0.03"}, "run_times": ["a search for a fragment's poses with the learned potential PET-MAD (74 atoms): 156 s on 16 vCPUs (AMD EPYC).", "relaxations with a learned potential, and not DFT (74 atoms): 22 s on one shared H100.", "rev-vdW-DF2 relaxation of a slab, 4 runs (64 to 74 atoms): 29 to 138 s each on 16 vCPUs (AMD EPYC).", "rev-vdW-DF2 single point on a slab, with a search for lower electronic states, 3 runs (64 to 74 atoms): 18 to 319 s each on 16 vCPUs (AMD EPYC).", "r²SCAN+rVV10 single point on a slab, with a search for lower electronic states, 2 runs (64 to 74 atoms): 115 to 136 s each on 16 vCPUs (AMD EPYC).", "optB88-vdW single point on a slab, with a search for lower electronic states, 2 runs (64 to 74 atoms): 35 to 62 s each on 16 vCPUs (AMD EPYC).", "RPBE single point on a slab, with a search for lower electronic states, 2 runs (64 to 74 atoms): 31 to 46 s each on 16 vCPUs (AMD EPYC).", "rev-vdW-DF2 force constants of an adsorbate by finite differences in the DFT code, 2 runs (74 atoms): 379 to 384 s each on 16 vCPUs (AMD EPYC)."]}